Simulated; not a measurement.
{"material": "amorphous Ti₀.₇Ba₀.₃O₁.₇ on 4H-SiC", "family": "amorphous insulators on GaN and silicon carbide", "design": {"channel": "4H-SiC", "host": "Ti", "guest": "Ba", "share": 0.3, "nitrogen": 0}, "what": "one periodic stack of amorphous Ti₀.₇Ba₀.₃O₁.₇ and 4H-SiC(0001), with two interfaces", "formula": "Ba10Ti24C120H24O70Si120", "method": "Quenched from the melt with the learned potential PET-MAD, and partly relaxed in r²SCAN with the channel's inner planes held. The barriers use this stack's line-up, HSE06 edges for the channel, and dielectric-dependent PBE0 edges for the vibrating glass. The channel is two mirrored halves, whose backs are capped with hydrogen and face each other across a gap.", "check_against_measurements": {"summary": "Barriers for holes were compared with 18 photoemission values from three groups, mostly of simple oxides on GaN. A change of insulator within one group's values was 0.63 eV off, against 1.03 eV for predicting no change, but among the metal oxides alone it was hardly better than predicting no change. Barriers for electrons failed the same check (1.6 eV off, no better than no change), and oxynitrides, the interface's own dipole and the other properties are unchecked.", "properties": {"barrier for holes": {"bar": "missed, with an error in a change of 0.63 eV, where 0.5 was allowed and predicting no change gives 1.03", "least_change_taken_as_resolved": "0.65 eV"}}, "failed": {"barrier for electrons": "an error in a change of 1.63 eV, against a bar of 0.50 and 1.60 for predicting no change"}}, "known_limit": "Against 12 measured cases on GaN and SiC, ten of this method's conduction edges were within about 0.8 eV, as often high as low. MgO's was about 3 eV too low, and that of an oxide of Al and Ti 1.5 eV too high. So a change in the barrier for electrons between insulators was no better than predicting none.", "caveats": ["By our own rule, a cell is partly crystallised if its cations' strongest Bragg peak is over half a perfect crystal's. Glassy ones have 0.15 to 0.4 of it, and some lie between.", "The hybrid's gaps of these glasses can miss those of real films by about 2 eV either way. Silica's is 9.9 eV against a measured 8.9 (Afanas'ev and Stesmans, 2000), and MgO's barriers on GaN are 2.3 eV for holes and 0.1 for electrons, against a measured 1.2 and 2.8 (Supardan and colleagues, 2019)."], "quench_ps": 13.8, "partly_crystallised": false, "strongest_bragg_peak_of_the_cations": 0.253, "barriers_ev": {"electrons": -0.316, "holes": 2.57}, "r2scan_gap_at_one_k_point_ev": 1.257, "largest_force_left_ev_angstrom": 0.075, "structure_from_learned_potential": {"lattice_angstrom": [[9.228, 5.328, 0.0], [-9.228, 5.328, 0.0], [0.0, 0.0, 46.309]], "sites_fractional": [["Si", 0.0012, 0.5018, 0.5913], ["Si", 0.1656, 0.8388, 0.592], ["Si", 0.9995, 0.0015, 0.5912], ["Si", 0.1708, 0.3368, 0.5912], ["Si", 0.3369, 0.6716, 0.5913], ["Si", 0.3309, 0.1664, 0.5931], ["Si", 0.5014, 0.5082, 0.5927], ["Si", 0.6674, 0.8387, 0.5905], ["Si", 0.5019, 0.0035, 0.5902], ["Si", 0.673, 0.3383, 0.5928], ["Si", 0.8334, 0.6739, 0.5925], ["Si", 0.8332, 0.1686, 0.5909], ["C", 0.1678, 0.6705, 0.5792], ["C", 0.3341, 0.003, 0.5782], ["C", 0.1671, 0.1682, 0.5782], ["C", 0.335, 0.5038, 0.5778], ["C", 0.5014, 0.8367, 0.577], ["C", 0.5015, 0.3369, 0.581], ["C", 0.6671, 0.6711, 0.5779], ["C", 0.8344, 0.0035, 0.5777], ["C", 0.6686, 0.1716, 0.5775], ["C", 0.8355, 0.5061, 0.5788], ["C", 0.9996, 0.8359, 0.5776], ["C", 0.0016, 0.3349, 0.5782], ["Si", 0.1667, 0.6674, 0.5378], ["Si", 0.3332, 0.0006, 0.5375], ["Si", 0.1668, 0.1667, 0.5375], ["Si", 0.3339, 0.5007, 0.5373], ["Si", 0.5001, 0.8336, 0.5369], ["Si", 0.5002, 0.3338, 0.5385], ["Si", 0.6666, 0.6672, 0.5374], ["Si", 0.8335, 0.0005, 0.5371], ["Si", 0.667, 0.1678, 0.5372], ["Si", 0.8336, 0.5013, 0.5378], ["Si", 0.9997, 0.8335, 0.5373], ["Si", 0.0002, 0.3334, 0.5374], ["C", 0.1667, 0.5, 0.5239], ["C", 0.3333, 0.8333, 0.5239], ["C", 0.1667, 1.0, 0.5239], ["C", 0.3333, 0.3333, 0.5239], ["C", 0.5, 0.6667, 0.5239], ["C", 0.5, 0.1667, 0.5239], ["C", 0.6667, 0.5, 0.5239], ["C", 0.8333, 0.8333, 0.5239], ["C", 0.6667, 1.0, 0.5239], ["C", 0.8333, 0.3333, 0.5239], ["C", 0.0, 0.6667, 0.5239], ["C", 0.0, 0.1667, 0.5239], ["Si", 0.1667, 0.5, 0.483], ["Si", 0.3333, 0.8333, 0.483], ["Si", 0.1667, 1.0, 0.483], ["Si", 0.3333, 0.3333, 0.483], ["Si", 0.5, 0.6667, 0.483], ["Si", 0.5, 0.1667, 0.483], ["Si", 0.6667, 0.5, 0.483], ["Si", 0.8333, 0.8333, 0.483], ["Si", 0.6667, 1.0, 0.483], ["Si", 0.8333, 0.3333, 0.483], ["Si", 0.0, 0.6667, 0.483], ["Si", 0.0, 0.1667, 0.483], ["C", 0.1667, 0.6667, 0.4694], ["C", 0.3333, 0.0, 0.4694], ["C", 0.1667, 0.1667, 0.4694], ["C", 0.3333, 0.5, 0.4694], ["C", 0.5, 0.8333, 0.4694], ["C", 0.5, 0.3333, 0.4694], ["C", 0.6667, 0.6667, 0.4694], ["C", 0.8333, 0.0, 0.4694], ["C", 0.6667, 0.1667, 0.4694], ["C", 0.8333, 0.5, 0.4694], ["C", 0.0, 0.8333, 0.4694], ["C", 0.0, 0.3333, 0.4694], ["Si", 0.1667, 0.6667, 0.4286], ["Si", 0.3333, 0.0, 0.4286], ["Si", 0.1667, 0.1667, 0.4286], ["Si", 0.3333, 0.5, 0.4286], ["Si", 0.5, 0.8333, 0.4286], ["Si", 0.5, 0.3333, 0.4286], ["Si", 0.6667, 0.6667, 0.4286], ["Si", 0.8333, 0.0, 0.4286], ["Si", 0.6667, 0.1667, 0.4286], ["Si", 0.8333, 0.5, 0.4286], ["Si", 0.0, 0.8333, 0.4286], ["Si", 0.0, 0.3333, 0.4286], ["C", 1.0, 0.5, 0.4152], ["C", 0.1667, 0.8333, 0.4152], ["C", 0.0, 0.0, 0.4152], ["C", 0.1667, 0.3333, 0.4152], ["C", 0.3333, 0.6667, 0.4152], ["C", 0.3333, 0.1667, 0.4152], ["C", 0.5, 0.5, 0.4152], ["C", 0.6667, 0.8333, 0.4152], ["C", 0.5, 1.0, 0.4152], ["C", 0.6667, 0.3333, 0.4152], ["C", 0.8333, 0.6667, 0.4152], ["C", 0.8333, 0.1667, 0.4152], ["Si", 1.0, 0.5, 0.3743], ["Si", 0.1667, 0.8333, 0.3743], ["Si", 0.0, 0.0, 0.3743], ["Si", 0.1667, 0.3333, 0.3743], ["Si", 0.3333, 0.6667, 0.3743], ["Si", 0.3333, 0.1667, 0.3743], ["Si", 0.5, 0.5, 0.3743], ["Si", 0.6667, 0.8333, 0.3743], ["Si", 0.5, 1.0, 0.3743], ["Si", 0.6667, 0.3333, 0.3743], ["Si", 0.8333, 0.6667, 0.3743], ["Si", 0.8333, 0.1667, 0.3743], ["C", 0.1667, 0.6667, 0.3607], ["C", 0.3333, 0.0, 0.3607], ["C", 0.1667, 0.1667, 0.3607], ["C", 0.3333, 0.5, 0.3607], ["C", 0.5, 0.8333, 0.3607], ["C", 0.5, 0.3333, 0.3607], ["C", 0.6667, 0.6667, 0.3607], ["C", 0.8333, 0.0, 0.3607], ["C", 0.6667, 0.1667, 0.3607], ["C", 0.8333, 0.5, 0.3607], ["C", 0.0, 0.8333, 0.3607], ["C", 0.0, 0.3333, 0.3607], ["H", 0.1667, 0.6667, 0.3376], ["H", 0.3333, 0.0, 0.3376], ["H", 0.1667, 0.1667, 0.3376], ["H", 0.3333, 0.5, 0.3376], ["H", 0.5, 0.8333, 0.3376], ["H", 0.5, 0.3333, 0.3376], ["H", 0.6667, 0.6667, 0.3376], ["H", 0.8333, 0.0, 0.3376], ["H", 0.6667, 0.1667, 0.3376], ["H", 0.8333, 0.5, 0.3376], ["H", 0.0, 0.8333, 0.3376], ["H", 0.0, 0.3333, 0.3376], ["Si", 0.997, 0.501, 1.0], ["Si", 0.1664, 0.8341, 0.9997], ["Si", 0.0034, 0.0041, 0.9986], ["Si", 0.16, 0.3336, 0.9994], ["Si", 0.3288, 0.6661, 0.0014], ["Si", 0.3325, 0.161, 0.999], ["Si", 0.4976, 0.5018, 0.0002], ["Si", 0.6666, 0.8344, 0.0001], ["Si", 0.4994, 0.9992, 0.0007], ["Si", 0.665, 0.3329, 0.0006], ["Si", 0.8326, 0.6706, 0.9975], ["Si", 0.8324, 0.1673, 0.0002], ["C", 0.1637, 0.6666, 0.0139], ["C", 0.3328, 0.9979, 0.0141], ["C", 0.1692, 0.17, 0.0129], ["C", 0.33, 0.4992, 0.0136], ["C", 0.4988, 0.8324, 0.0138], ["C", 0.4977, 0.3335, 0.0125], ["C", 0.6654, 0.6673, 0.0133], ["C", 0.8331, 0.0006, 0.0129], ["C", 0.6656, 0.1664, 0.014], ["C", 0.8308, 0.5018, 0.0128], ["C", 0.9999, 0.8346, 0.0127], ["C", 0.9962, 0.334, 0.014], ["Si", 0.1659, 0.6667, 0.0545], ["Si", 0.3328, 0.9995, 0.0545], ["Si", 0.1673, 0.1672, 0.0538], ["Si", 0.3327, 0.4995, 0.0544], ["Si", 0.4999, 0.8332, 0.0545], ["Si", 0.4993, 0.3334, 0.054], ["Si", 0.6669, 0.6669, 0.0541], ["Si", 0.8334, 1.0, 0.054], ["Si", 0.6667, 0.1667, 0.0545], ["Si", 0.833, 0.5007, 0.0539], ["Si", 0.9999, 0.8335, 0.0537], ["Si", 0.9992, 0.3333, 0.0544], ["C", 0.1667, 0.5, 0.0678], ["C", 0.3333, 0.8333, 0.0678], ["C", 0.1667, 1.0, 0.0678], ["C", 0.3333, 0.3333, 0.0678], ["C", 0.5, 0.6667, 0.0678], ["C", 0.5, 0.1667, 0.0678], ["C", 0.6667, 0.5, 0.0678], ["C", 0.8333, 0.8333, 0.0678], ["C", 0.6667, 1.0, 0.0678], ["C", 0.8333, 0.3333, 0.0678], ["C", 0.0, 0.6667, 0.0678], ["C", 0.0, 0.1667, 0.0678], ["Si", 0.1667, 0.5, 0.1087], ["Si", 0.3333, 0.8333, 0.1087], ["Si", 0.1667, 1.0, 0.1087], ["Si", 0.3333, 0.3333, 0.1087], ["Si", 0.5, 0.6667, 0.1087], ["Si", 0.5, 0.1667, 0.1087], ["Si", 0.6667, 0.5, 0.1087], ["Si", 0.8333, 0.8333, 0.1087], ["Si", 0.6667, 1.0, 0.1087], ["Si", 0.8333, 0.3333, 0.1087], ["Si", 0.0, 0.6667, 0.1087], ["Si", 0.0, 0.1667, 0.1087], ["C", 0.1667, 0.6667, 0.1224], ["C", 0.3333, 0.0, 0.1224], ["C", 0.1667, 0.1667, 0.1224], ["C", 0.3333, 0.5, 0.1224], ["C", 0.5, 0.8333, 0.1224], ["C", 0.5, 0.3333, 0.1224], ["C", 0.6667, 0.6667, 0.1224], ["C", 0.8333, 0.0, 0.1224], ["C", 0.6667, 0.1667, 0.1224], ["C", 0.8333, 0.5, 0.1224], ["C", 0.0, 0.8333, 0.1224], ["C", 0.0, 0.3333, 0.1224], ["Si", 0.1667, 0.6667, 0.1631], ["Si", 0.3333, 0.0, 0.1631], ["Si", 0.1667, 0.1667, 0.1631], ["Si", 0.3333, 0.5, 0.1631], ["Si", 0.5, 0.8333, 0.1631], ["Si", 0.5, 0.3333, 0.1631], ["Si", 0.6667, 0.6667, 0.1631], ["Si", 0.8333, 0.0, 0.1631], ["Si", 0.6667, 0.1667, 0.1631], ["Si", 0.8333, 0.5, 0.1631], ["Si", 0.0, 0.8333, 0.1631], ["Si", 0.0, 0.3333, 0.1631], ["C", 1.0, 0.5, 0.1766], ["C", 0.1667, 0.8333, 0.1766], ["C", 0.0, 0.0, 0.1766], ["C", 0.1667, 0.3333, 0.1766], ["C", 0.3333, 0.6667, 0.1766], ["C", 0.3333, 0.1667, 0.1766], ["C", 0.5, 0.5, 0.1766], ["C", 0.6667, 0.8333, 0.1766], ["C", 0.5, 1.0, 0.1766], ["C", 0.6667, 0.3333, 0.1766], ["C", 0.8333, 0.6667, 0.1766], ["C", 0.8333, 0.1667, 0.1766], ["Si", 1.0, 0.5, 0.2175], ["Si", 0.1667, 0.8333, 0.2175], ["Si", 0.0, 0.0, 0.2175], ["Si", 0.1667, 0.3333, 0.2175], ["Si", 0.3333, 0.6667, 0.2175], ["Si", 0.3333, 0.1667, 0.2175], ["Si", 0.5, 0.5, 0.2175], ["Si", 0.6667, 0.8333, 0.2175], ["Si", 0.5, 1.0, 0.2175], ["Si", 0.6667, 0.3333, 0.2175], ["Si", 0.8333, 0.6667, 0.2175], ["Si", 0.8333, 0.1667, 0.2175], ["C", 0.1667, 0.6667, 0.2311], ["C", 0.3333, 0.0, 0.2311], ["C", 0.1667, 0.1667, 0.2311], ["C", 0.3333, 0.5, 0.2311], ["C", 0.5, 0.8333, 0.2311], ["C", 0.5, 0.3333, 0.2311], ["C", 0.6667, 0.6667, 0.2311], ["C", 0.8333, 0.0, 0.2311], ["C", 0.6667, 0.1667, 0.2311], ["C", 0.8333, 0.5, 0.2311], ["C", 0.0, 0.8333, 0.2311], ["C", 0.0, 0.3333, 0.2311], ["H", 0.1667, 0.6667, 0.2542], ["H", 0.3333, 0.0, 0.2542], ["H", 0.1667, 0.1667, 0.2542], ["H", 0.3333, 0.5, 0.2542], ["H", 0.5, 0.8333, 0.2542], ["H", 0.5, 0.3333, 0.2542], ["H", 0.6667, 0.6667, 0.2542], ["H", 0.8333, 0.0, 0.2542], ["H", 0.6667, 0.1667, 0.2542], ["H", 0.8333, 0.5, 0.2542], ["H", 0.0, 0.8333, 0.2542], ["H", 0.0, 0.3333, 0.2542], ["Ti", 0.5461, 0.6001, 0.77], ["O", 0.8246, 0.69, 0.6275], ["O", 0.6887, 0.3506, 0.721], ["O", 0.1582, 0.8511, 0.6269], ["O", 0.4684, 0.3551, 0.831], ["Ba", 0.6422, 0.4719, 0.674], ["O", 0.4972, 0.6509, 0.9103], ["O", 0.0012, 0.5101, 0.9647], ["O", 0.2858, 0.9662, 0.6773], ["O", 0.4175, 0.6191, 0.745], ["Ti", 0.6379, 0.2097, 0.7478], ["O", 0.5061, 0.0513, 0.7249], ["O", 0.188, 0.3418, 0.6262], ["O", 0.6526, 0.2488, 0.8194], ["Ti", 0.1663, 0.0039, 0.6532], ["O", 0.8103, 0.294, 0.9191], ["O", 0.8739, 0.2395, 0.7184], ["O", 0.3292, 0.5322, 0.8576], ["O", 0.1882, 0.1025, 0.8014], ["O", 0.665, 0.7178, 0.6731], ["O", 0.7001, 0.0837, 0.7692], ["O", 0.8835, 0.4607, 0.6801], ["Ti", 0.4892, 0.675, 0.948], ["O", 0.3288, 0.6651, 0.9654], ["O", 0.6626, 0.9801, 0.8333], ["O", 0.1399, 0.3393, 0.9647], ["Ti", 0.8533, 0.3384, 0.6501], ["Ba", 0.1692, 0.6856, 0.6683], ["Ti", 0.568, 0.3593, 0.8012], ["Ti", 0.9952, 0.32, 0.9344], ["O", 0.4926, 0.4023, 0.8889], ["Ti", 0.1291, 0.6581, 0.9368], ["O", 0.3039, 0.8119, 0.9187], ["Ti", 0.8418, 0.8396, 0.6535], ["O", 0.3456, 0.5332, 0.6746], ["O", 0.5859, 0.7244, 0.8], ["Ba", 0.2488, 0.1414, 0.745], ["O", 0.6702, 0.8516, 0.6264], ["Ba", 0.6328, 0.8801, 0.7233], ["O", 0.6593, 0.1629, 0.6708], ["Ba", 0.2008, 0.6868, 0.87], ["O", 0.5165, 0.0034, 0.6251], ["O", 0.3522, 0.6801, 0.6263], ["Ba", 0.2827, 0.2825, 0.9278], ["O", 0.3389, 0.139, 0.9643], ["Ba", 0.4281, 0.1396, 0.8642], ["O", 0.8273, 0.6754, 0.9629], ["Ti", 0.4895, 0.6721, 0.6526], ["Ti", 0.4878, 0.5567, 0.8751], ["O", 0.0163, 0.313, 0.6701], ["O", 0.0169, 0.2019, 0.9126], ["O", 0.7034, 0.3477, 0.628], ["O", 0.1263, 0.5014, 0.9172], ["Ba", 0.9398, 0.8997, 0.9212], ["Ti", 0.3333, 0.9855, 0.9357], ["O", 0.6609, 0.7066, 0.8602], ["Ti", 0.2271, 0.4771, 0.7337], ["O", 0.8274, 0.1736, 0.9645], ["O", 0.1238, 0.364, 0.7646], ["Ba", 0.2144, 0.3404, 0.8174], ["Ti", 0.4702, 0.1031, 0.6891], ["O", 0.7131, 0.5433, 0.7882], ["O", 0.171, 0.8781, 0.8384], ["O", 0.3077, 0.147, 0.6282], ["O", 0.4314, 0.2382, 0.6945], ["O", 0.7134, 0.7066, 0.7465], ["O", 0.0128, 0.6764, 0.912], ["O", 0.9155, 0.6203, 0.7315], ["Ti", 0.8525, 0.6741, 0.7623], ["O", 0.9918, 0.9893, 0.6266], ["O", 0.5064, 0.5339, 0.6278], ["O", 0.0121, 0.8208, 0.7782], ["O", 0.9191, 0.2108, 0.8028], ["O", 0.5088, 0.2157, 0.7711], ["O", 0.1791, 0.8319, 0.9641], ["O", 0.8212, 0.165, 0.6266], ["O", 0.5089, 0.0055, 0.9652], ["Ti", 0.9261, 0.2235, 0.7608], ["O", 0.8509, 0.3567, 0.7608], ["Ti", 0.6645, 0.1763, 0.9434], ["O", 0.4911, 0.5152, 0.964], ["O", 0.9585, 0.0848, 0.7381], ["Ti", 0.0736, 0.9241, 0.8134], ["O", 0.1908, 0.3238, 0.7114], ["O", 0.0136, 0.0192, 0.9646], ["O", 0.6585, 0.3195, 0.9648], ["Ba", 0.7399, 0.5013, 0.9216], ["Ti", 0.7262, 0.1338, 0.8089], ["O", 0.235, 0.0268, 0.9101], ["Ti", 0.967, 0.1521, 0.6997], ["O", 0.8225, 0.0076, 0.6773], ["Ti", 0.6478, 0.005, 0.651], ["O", 0.995, 0.4841, 0.6268], ["O", 0.9897, 0.8529, 0.673], ["O", 0.8949, 0.9049, 0.8258], ["O", 0.5173, 0.1196, 0.9168], ["O", 0.4322, 0.41, 0.7769], ["Ti", 0.195, 0.3381, 0.6652], ["O", 0.1122, 0.539, 0.7198], ["Ti", 0.8965, 0.4452, 0.7218], ["Ti", 0.7042, 0.8294, 0.8302], ["O", 0.5101, 0.8515, 0.6717], ["O", 0.6515, 0.8238, 0.964], ["O", 0.1314, 0.1425, 0.6743]]}, "structure_after_r2scan": {"lattice_angstrom": [[9.228, 5.328, 0.0], [-9.228, 5.328, 0.0], [0.0, 0.0, 46.309]], "sites_fractional": [["Si", 0.0013, 0.4983, 0.5912], ["Si", 0.1658, 0.8347, 0.5916], ["Si", 0.9998, 0.9978, 0.5912], ["Si", 0.171, 0.3339, 0.5909], ["Si", 0.3372, 0.6683, 0.5914], ["Si", 0.3313, 0.1631, 0.5931], ["Si", 0.5017, 0.5043, 0.5927], ["Si", 0.6676, 0.8348, 0.5902], ["Si", 0.5022, 0.0002, 0.5905], ["Si", 0.6732, 0.3349, 0.5928], ["Si", 0.8336, 0.6694, 0.5921], ["Si", 0.834, 0.1653, 0.5905], ["C", 0.1681, 0.6672, 0.5792], ["C", 0.3347, 0.0001, 0.5784], ["C", 0.1673, 0.1653, 0.5783], ["C", 0.3355, 0.5012, 0.5778], ["C", 0.5014, 0.8339, 0.5772], ["C", 0.5018, 0.3337, 0.5811], ["C", 0.6673, 0.6676, 0.5779], ["C", 0.8348, 0.0002, 0.5777], ["C", 0.6686, 0.1684, 0.5777], ["C", 0.8357, 0.5026, 0.5787], ["C", 1.0, 0.8327, 0.5775], ["C", 0.002, 0.3323, 0.5781], ["Si", 0.1668, 0.6667, 0.5377], ["Si", 0.3334, 0.0001, 0.5376], ["Si", 0.1667, 0.166, 0.5375], ["Si", 0.334, 0.5004, 0.5373], ["Si", 0.5001, 0.8331, 0.537], ["Si", 0.5002, 0.3332, 0.5385], ["Si", 0.6666, 0.6667, 0.5374], ["Si", 0.8337, 1.0, 0.5371], ["Si", 0.6669, 0.1672, 0.5372], ["Si", 0.8336, 0.5007, 0.5377], ["Si", 0.9997, 0.8329, 0.5373], ["Si", 0.0003, 0.3329, 0.5373], ["C", 0.1667, 0.5, 0.5239], ["C", 0.3333, 0.8333, 0.5239], ["C", 0.1667, 1.0, 0.5239], ["C", 0.3333, 0.3333, 0.5239], ["C", 0.5, 0.6667, 0.5239], ["C", 0.5, 0.1667, 0.5239], ["C", 0.6667, 0.5, 0.5239], ["C", 0.8333, 0.8333, 0.5239], ["C", 0.6667, 1.0, 0.5239], ["C", 0.8333, 0.3333, 0.5239], ["C", 0.0, 0.6667, 0.5239], ["C", 0.0, 0.1667, 0.5239], ["Si", 0.1667, 0.5, 0.483], ["Si", 0.3333, 0.8333, 0.483], ["Si", 0.1667, 1.0, 0.483], ["Si", 0.3333, 0.3333, 0.483], ["Si", 0.5, 0.6667, 0.483], ["Si", 0.5, 0.1667, 0.483], ["Si", 0.6667, 0.5, 0.483], ["Si", 0.8333, 0.8333, 0.483], ["Si", 0.6667, 1.0, 0.483], ["Si", 0.8333, 0.3333, 0.483], ["Si", 0.0, 0.6667, 0.483], ["Si", 0.0, 0.1667, 0.483], ["C", 0.1667, 0.6667, 0.4694], ["C", 0.3333, 0.0, 0.4694], ["C", 0.1667, 0.1667, 0.4694], ["C", 0.3333, 0.5, 0.4694], ["C", 0.5, 0.8333, 0.4694], ["C", 0.5, 0.3333, 0.4694], ["C", 0.6667, 0.6667, 0.4694], ["C", 0.8333, 0.0, 0.4694], ["C", 0.6667, 0.1667, 0.4694], ["C", 0.8333, 0.5, 0.4694], ["C", 0.0, 0.8333, 0.4694], ["C", 0.0, 0.3333, 0.4694], ["Si", 0.1667, 0.6667, 0.4286], ["Si", 0.3333, 0.0, 0.4286], ["Si", 0.1667, 0.1667, 0.4286], ["Si", 0.3333, 0.5, 0.4286], ["Si", 0.5, 0.8333, 0.4286], ["Si", 0.5, 0.3333, 0.4286], ["Si", 0.6667, 0.6667, 0.4286], ["Si", 0.8333, 0.0, 0.4286], ["Si", 0.6667, 0.1667, 0.4286], ["Si", 0.8333, 0.5, 0.4286], ["Si", 0.0, 0.8333, 0.4286], ["Si", 0.0, 0.3333, 0.4286], ["C", 1.0, 0.5, 0.4152], ["C", 0.1667, 0.8333, 0.4152], ["C", 0.0, 0.0, 0.4152], ["C", 0.1667, 0.3333, 0.4152], ["C", 0.3333, 0.6667, 0.4152], ["C", 0.3333, 0.1667, 0.4152], ["C", 0.5, 0.5, 0.4152], ["C", 0.6667, 0.8333, 0.4152], ["C", 0.5, 1.0, 0.4152], ["C", 0.6667, 0.3333, 0.4152], ["C", 0.8333, 0.6667, 0.4152], ["C", 0.8333, 0.1667, 0.4152], ["Si", 1.0, 0.5, 0.3743], ["Si", 0.1667, 0.8333, 0.3743], ["Si", 0.0, 0.0, 0.3743], ["Si", 0.1667, 0.3333, 0.3743], ["Si", 0.3333, 0.6667, 0.3743], ["Si", 0.3333, 0.1667, 0.3743], ["Si", 0.5, 0.5, 0.3743], ["Si", 0.6667, 0.8333, 0.3743], ["Si", 0.5, 1.0, 0.3743], ["Si", 0.6667, 0.3333, 0.3743], ["Si", 0.8333, 0.6667, 0.3743], ["Si", 0.8333, 0.1667, 0.3743], ["C", 0.1667, 0.6667, 0.3607], ["C", 0.3333, 0.0, 0.3607], ["C", 0.1667, 0.1667, 0.3607], ["C", 0.3333, 0.5, 0.3607], ["C", 0.5, 0.8333, 0.3607], ["C", 0.5, 0.3333, 0.3607], ["C", 0.6667, 0.6667, 0.3607], ["C", 0.8333, 0.0, 0.3607], ["C", 0.6667, 0.1667, 0.3607], ["C", 0.8333, 0.5, 0.3607], ["C", 0.0, 0.8333, 0.3607], ["C", 0.0, 0.3333, 0.3607], ["H", 0.1667, 0.6667, 0.3376], ["H", 0.3333, 0.0, 0.3376], ["H", 0.1667, 0.1667, 0.3376], ["H", 0.3333, 0.5, 0.3376], ["H", 0.5, 0.8333, 0.3376], ["H", 0.5, 0.3333, 0.3376], ["H", 0.6667, 0.6667, 0.3376], ["H", 0.8333, 0.0, 0.3376], ["H", 0.6667, 0.1667, 0.3376], ["H", 0.8333, 0.5, 0.3376], ["H", 0.0, 0.8333, 0.3376], ["H", 0.0, 0.3333, 0.3376], ["Si", 0.9965, 0.4999, 0.0002], ["Si", 0.1658, 0.8328, 0.0001], ["Si", 0.0028, 0.0028, 0.9988], ["Si", 0.1595, 0.3325, 0.9999], ["Si", 0.3288, 0.6652, 0.002], ["Si", 0.3318, 0.16, 0.9993], ["Si", 0.4971, 0.5004, 0.0006], ["Si", 0.6656, 0.833, 0.0005], ["Si", 0.4988, 0.9984, 0.001], ["Si", 0.6648, 0.332, 0.0009], ["Si", 0.8319, 0.6691, 0.9978], ["Si", 0.8318, 0.1661, 0.0007], ["C", 0.1634, 0.6657, 0.014], ["C", 0.3322, 0.9969, 0.0142], ["C", 0.1686, 0.169, 0.013], ["C", 0.3297, 0.4982, 0.0138], ["C", 0.4985, 0.832, 0.014], ["C", 0.4974, 0.3325, 0.0126], ["C", 0.665, 0.6663, 0.0134], ["C", 0.8326, 0.9994, 0.013], ["C", 0.6651, 0.1657, 0.0142], ["C", 0.8305, 0.5008, 0.0129], ["C", 0.9994, 0.8336, 0.0128], ["C", 0.9958, 0.3331, 0.0141], ["Si", 0.1658, 0.6665, 0.0546], ["Si", 0.3327, 0.9992, 0.0545], ["Si", 0.1673, 0.1671, 0.0538], ["Si", 0.3325, 0.4992, 0.0545], ["Si", 0.4999, 0.8332, 0.0546], ["Si", 0.4992, 0.3332, 0.054], ["Si", 0.6668, 0.6667, 0.0541], ["Si", 0.8332, 0.9996, 0.054], ["Si", 0.6666, 0.1666, 0.0546], ["Si", 0.8329, 0.5004, 0.0539], ["Si", 0.9998, 0.8332, 0.0537], ["Si", 0.999, 0.3331, 0.0545], ["C", 0.1667, 0.5, 0.0678], ["C", 0.3333, 0.8333, 0.0678], ["C", 0.1667, 1.0, 0.0678], ["C", 0.3333, 0.3333, 0.0678], ["C", 0.5, 0.6667, 0.0678], ["C", 0.5, 0.1667, 0.0678], ["C", 0.6667, 0.5, 0.0678], ["C", 0.8333, 0.8333, 0.0678], ["C", 0.6667, 1.0, 0.0678], ["C", 0.8333, 0.3333, 0.0678], ["C", 0.0, 0.6667, 0.0678], ["C", 0.0, 0.1667, 0.0678], ["Si", 0.1667, 0.5, 0.1087], ["Si", 0.3333, 0.8333, 0.1087], ["Si", 0.1667, 1.0, 0.1087], ["Si", 0.3333, 0.3333, 0.1087], ["Si", 0.5, 0.6667, 0.1087], ["Si", 0.5, 0.1667, 0.1087], ["Si", 0.6667, 0.5, 0.1087], ["Si", 0.8333, 0.8333, 0.1087], ["Si", 0.6667, 1.0, 0.1087], ["Si", 0.8333, 0.3333, 0.1087], ["Si", 0.0, 0.6667, 0.1087], ["Si", 0.0, 0.1667, 0.1087], ["C", 0.1667, 0.6667, 0.1224], ["C", 0.3333, 0.0, 0.1224], ["C", 0.1667, 0.1667, 0.1224], ["C", 0.3333, 0.5, 0.1224], ["C", 0.5, 0.8333, 0.1224], ["C", 0.5, 0.3333, 0.1224], ["C", 0.6667, 0.6667, 0.1224], ["C", 0.8333, 0.0, 0.1224], ["C", 0.6667, 0.1667, 0.1224], ["C", 0.8333, 0.5, 0.1224], ["C", 0.0, 0.8333, 0.1224], ["C", 0.0, 0.3333, 0.1224], ["Si", 0.1667, 0.6667, 0.1631], ["Si", 0.3333, 0.0, 0.1631], ["Si", 0.1667, 0.1667, 0.1631], ["Si", 0.3333, 0.5, 0.1631], ["Si", 0.5, 0.8333, 0.1631], ["Si", 0.5, 0.3333, 0.1631], ["Si", 0.6667, 0.6667, 0.1631], ["Si", 0.8333, 0.0, 0.1631], ["Si", 0.6667, 0.1667, 0.1631], ["Si", 0.8333, 0.5, 0.1631], ["Si", 0.0, 0.8333, 0.1631], ["Si", 0.0, 0.3333, 0.1631], ["C", 1.0, 0.5, 0.1766], ["C", 0.1667, 0.8333, 0.1766], ["C", 0.0, 0.0, 0.1766], ["C", 0.1667, 0.3333, 0.1766], ["C", 0.3333, 0.6667, 0.1766], ["C", 0.3333, 0.1667, 0.1766], ["C", 0.5, 0.5, 0.1766], ["C", 0.6667, 0.8333, 0.1766], ["C", 0.5, 1.0, 0.1766], ["C", 0.6667, 0.3333, 0.1766], ["C", 0.8333, 0.6667, 0.1766], ["C", 0.8333, 0.1667, 0.1766], ["Si", 1.0, 0.5, 0.2175], ["Si", 0.1667, 0.8333, 0.2175], ["Si", 0.0, 0.0, 0.2175], ["Si", 0.1667, 0.3333, 0.2175], ["Si", 0.3333, 0.6667, 0.2175], ["Si", 0.3333, 0.1667, 0.2175], ["Si", 0.5, 0.5, 0.2175], ["Si", 0.6667, 0.8333, 0.2175], ["Si", 0.5, 1.0, 0.2175], ["Si", 0.6667, 0.3333, 0.2175], ["Si", 0.8333, 0.6667, 0.2175], ["Si", 0.8333, 0.1667, 0.2175], ["C", 0.1667, 0.6667, 0.2311], ["C", 0.3333, 0.0, 0.2311], ["C", 0.1667, 0.1667, 0.2311], ["C", 0.3333, 0.5, 0.2311], ["C", 0.5, 0.8333, 0.2311], ["C", 0.5, 0.3333, 0.2311], ["C", 0.6667, 0.6667, 0.2311], ["C", 0.8333, 0.0, 0.2311], ["C", 0.6667, 0.1667, 0.2311], ["C", 0.8333, 0.5, 0.2311], ["C", 0.0, 0.8333, 0.2311], ["C", 0.0, 0.3333, 0.2311], ["H", 0.1667, 0.6667, 0.2542], ["H", 0.3333, 0.0, 0.2542], ["H", 0.1667, 0.1667, 0.2542], ["H", 0.3333, 0.5, 0.2542], ["H", 0.5, 0.8333, 0.2542], ["H", 0.5, 0.3333, 0.2542], ["H", 0.6667, 0.6667, 0.2542], ["H", 0.8333, 0.0, 0.2542], ["H", 0.6667, 0.1667, 0.2542], ["H", 0.8333, 0.5, 0.2542], ["H", 0.0, 0.8333, 0.2542], ["H", 0.0, 0.3333, 0.2542], ["Ti", 0.558, 0.5776, 0.7691], ["O", 0.8257, 0.6807, 0.6274], ["O", 0.6967, 0.3383, 0.7224], ["O", 0.1589, 0.8433, 0.6268], ["O", 0.4741, 0.3202, 0.8281], ["Ba", 0.643, 0.4585, 0.6741], ["O", 0.4886, 0.6497, 0.9104], ["O", 0.0005, 0.5077, 0.9648], ["O", 0.2831, 0.9531, 0.6773], ["O", 0.4317, 0.5992, 0.7439], ["Ti", 0.6473, 0.1866, 0.7463], ["O", 0.516, 0.0314, 0.723], ["O", 0.1894, 0.3383, 0.6259], ["O", 0.6789, 0.2372, 0.8178], ["Ti", 0.1689, 0.9931, 0.6521], ["O", 0.8103, 0.2936, 0.9194], ["O", 0.8802, 0.223, 0.718], ["O", 0.3319, 0.5283, 0.8565], ["O", 0.1824, 0.0873, 0.8], ["O", 0.666, 0.7064, 0.6731], ["O", 0.7137, 0.0646, 0.7678], ["O", 0.8856, 0.4472, 0.6803], ["Ti", 0.4873, 0.6724, 0.9485], ["O", 0.3294, 0.6642, 0.9658], ["O", 0.6723, 0.9564, 0.8307], ["O", 0.1399, 0.3386, 0.9651], ["Ti", 0.8537, 0.3298, 0.6493], ["Ba", 0.1668, 0.6726, 0.6679], ["Ti", 0.5818, 0.3324, 0.7995], ["Ti", 0.9939, 0.3187, 0.9353], ["O", 0.485, 0.397, 0.8879], ["Ti", 0.1283, 0.6566, 0.9371], ["O", 0.3006, 0.8092, 0.9184], ["Ti", 0.8439, 0.8298, 0.6528], ["O", 0.3488, 0.5274, 0.6755], ["O", 0.5698, 0.6772, 0.8015], ["Ba", 0.2586, 0.1278, 0.7444], ["O", 0.6707, 0.8441, 0.6262], ["Ba", 0.6433, 0.8603, 0.7219], ["O", 0.6661, 0.1553, 0.6706], ["Ba", 0.1887, 0.6685, 0.8706], ["O", 0.5173, 0.9983, 0.6255], ["O", 0.3523, 0.6738, 0.6266], ["Ba", 0.2791, 0.2786, 0.9286], ["O", 0.3385, 0.1375, 0.9645], ["Ba", 0.4212, 0.121, 0.8659], ["O", 0.8265, 0.6734, 0.9631], ["Ti", 0.4905, 0.6641, 0.6522], ["Ti", 0.4862, 0.5564, 0.8764], ["O", 0.0211, 0.3038, 0.6701], ["O", 0.0143, 0.1982, 0.9139], ["O", 0.7038, 0.3408, 0.6281], ["O", 0.1279, 0.4998, 0.9176], ["Ba", 0.9414, 0.8948, 0.922], ["Ti", 0.3335, 0.9839, 0.9364], ["O", 0.6661, 0.6991, 0.8619], ["Ti", 0.2393, 0.4648, 0.732], ["O", 0.8265, 0.1725, 0.9649], ["O", 0.1383, 0.3501, 0.7629], ["Ba", 0.2379, 0.3391, 0.8151], ["Ti", 0.4736, 0.0834, 0.6878], ["O", 0.728, 0.5221, 0.7879], ["O", 0.1796, 0.879, 0.84], ["O", 0.3098, 0.1414, 0.6284], ["O", 0.4404, 0.2212, 0.6951], ["O", 0.7325, 0.7025, 0.749], ["O", 0.0095, 0.6714, 0.9122], ["O", 0.9231, 0.6048, 0.7318], ["Ti", 0.8675, 0.6595, 0.7634], ["O", 0.9923, 0.9818, 0.6266], ["O", 0.5064, 0.5264, 0.628], ["O", 0.0351, 0.7957, 0.7793], ["O", 0.9347, 0.1933, 0.8013], ["O", 0.5168, 0.1832, 0.7706], ["O", 0.1793, 0.8298, 0.9644], ["O", 0.8247, 0.1592, 0.6263], ["O", 0.5075, 0.0042, 0.9655], ["Ti", 0.9395, 0.2069, 0.7594], ["O", 0.8655, 0.3405, 0.7602], ["Ti", 0.6656, 0.1741, 0.9439], ["O", 0.489, 0.5131, 0.9642], ["O", 0.9696, 0.0703, 0.7362], ["Ti", 0.0798, 0.9091, 0.8128], ["O", 0.2004, 0.3101, 0.7103], ["O", 0.0143, 0.0179, 0.9647], ["O", 0.6588, 0.3178, 0.965], ["Ba", 0.7374, 0.4972, 0.9225], ["Ti", 0.7421, 0.1145, 0.8073], ["O", 0.2343, 0.0254, 0.9107], ["Ti", 0.9746, 0.1377, 0.6979], ["O", 0.8255, 0.9971, 0.6761], ["Ti", 0.6514, 0.9967, 0.6501], ["O", 0.9953, 0.4788, 0.6267], ["O", 0.99, 0.8439, 0.673], ["O", 0.8887, 0.8658, 0.8222], ["O", 0.5169, 0.1153, 0.917], ["O", 0.4497, 0.3855, 0.7742], ["Ti", 0.2, 0.3313, 0.6645], ["O", 0.1212, 0.5263, 0.7195], ["Ti", 0.9042, 0.4294, 0.7221], ["Ti", 0.702, 0.7994, 0.8289], ["O", 0.5142, 0.8458, 0.6717], ["O", 0.6485, 0.821, 0.9643], ["O", 0.135, 0.1343, 0.6734]]}, "definitions": "The barrier for holes is the channel's valence edge less the insulator's, and that for electrons is the insulator's conduction edge less the channel's. By our own rule, the glass's valence edge passes over one filled level for every 20 anions, which in oxides usually puts it 0.2 to 0.7 eV under the highest, and with nitrogen can put it further. Its conduction edge passes over up to as many empty levels that are spread over fewer than ten atoms.", "run_times": ["r²SCAN and HSE06 on the channel's crystal (8 atoms): 8 s on 16 vCPUs (Intel Xeon).", "melt, quench and vibrations of the glass with PET-MAD, 6 runs (100 atoms): 985 to 2,118 s each on 4 vCPUs (AMD EPYC, Intel Xeon).", "r²SCAN relaxation of the glass in the DFT code, 6 runs (100 atoms): 268 to 1,033 s each on 16 vCPUs (Intel Xeon).", "levels of the glass in the DFT code, once with HSE06 and twice with dielectric-dependent PBE0, 6 runs (100 atoms): 433 to 923 s each on 16 vCPUs (Intel Xeon).", "melt and quench of the insulator on the channel with PET-MAD, 10 runs (272 atoms): 665 to 1,252 s each on 16 vCPUs (AMD EPYC, Intel Xeon).", "r²SCAN relaxation of the stack in the DFT code, 10 runs (368 atoms): 292 to 510 s each on 16 vCPUs (Intel Xeon)."]}